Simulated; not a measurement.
{"formula": "Ba4PuCl10", "space_group": "I4/m", "property": "effective masses", "method": {"name": "r²SCAN+rVV10 without spin–orbit coupling or phonons, as the bare bands' conductivity masses, averaged over each edge's carriers at 300 K", "program": "The DFT code and BoltzTraP2 26.3.1"}, "notes": ["A carrier's mass is the harmonic mean over directions.", "The distance to the next band is the least at one k-point, among the states within 0.1 eV of the edge.", "A density-of-states mass is that of one band with both spins which would hold as many carriers.", "The moments are held in their order, which a real crystal may have lost at 300 K. Another order, even of nearly the same energy, can halve or double a heavy mass.", "Values are capped at 50 mₑ. A heavier mass is only rough, and the interpolation's noise can make it far too light.", "In reality an actinide's 5f bands are much changed by spin–orbit coupling and by correlation, which are left out, so the figures for any edge that is made of them are only a rough guide.", "Coordinates of k are in the reciprocal axes of the conventional cell.", "The remaining notes are on the crystal's structure and ground state.", "A partly filled 5f shell has several states in r²SCAN, and a calculation can end in one that is up to 0.1 eV per atom above the lowest, with another gap and another ranking of the magnetic orders. In our tests, r²SCAN put plutonium's dihalides, Pu₂Cl₅ and Pu₂Br₅ 50 to 150 meV per atom below mixtures of the metal and the trihalide. That is doubtful, since a study of the phase diagram of Pu and PuCl₃ found no lower chloride (Los Alamos report LADC-5728).", "r²SCAN puts the filled 5f levels of plutonium too high and the empty ones too low, so the real gap may be much wider than r²SCAN's, as it was by 1.5 to 2 eV in our tests of three dioxides.", "With spin–orbit coupling a gap in r²SCAN+rVV10 is usually too narrow, so it needn't be nearer the real one than the gap without.", "r²SCAN+rVV10 can choose the wrong magnetic order, or give one to a crystal that really has none."], "caution": "Some of these results are doubtful; see the notes after them.", "values": {"electron_mass_mₑ": 0.97, "electron_masses_by_direction_mₑ": {"in the ab plane": 1.1, "along c": 0.76}, "electron_density_of_states_mass_mₑ": 0.66, "effective_density_of_conduction_states_at_300_K_per_cm3": 1.3e+19, "conduction_bottom_at": "zone-boundary point k = (1, 0, 0)", "distance_to_the_next_conduction_band_of_its_spin_eV": 0.23, "distance_to_the_conduction_bottom_of_the_other_spin_eV": 0.11, "hole_mass_mₑ": "over 50", "hole_masses_by_direction_mₑ": {"in the ab plane": "over 50", "along c": 27}, "hole_density_of_states_mass_mₑ": 19, "effective_density_of_valence_states_at_300_K_per_cm3": 2.1e+21, "valence_top_at": "zone-boundary point k = (0.5, 0.5, 0)", "distance_to_the_next_valence_band_of_its_spin_eV": 0.0, "distance_to_the_valence_top_of_the_other_spin_eV": "over 3"}, "structure": {"cell": {"a": 11.385, "c": 7.206}, "sites": [["Ba", "8h", 0.2021, 0.3995, 0], ["Pu", "2a", 0, 0, 0], ["Cl", "4d", 0, 0.5, 0.25], ["Cl", "16i", 0.0973, 0.1938, 0.2418]], "relaxed_in": "r²SCAN+rVV10", "starting_structure": "a calculated one from the Alexandria database"}, "ground_state": {"method": "r²SCAN+rVV10", "program": "dft", "energy_above_hull_meV_per_atom": 29, "magnetic_order": "ferromagnetic", "kind_of_order_is_decided_in_this_method": false}, "notes_on_the_results": {"notes": ["Spin–orbit coupling, which is left out, takes much of r²SCAN+rVV10's gap, so the real masses may be far from these, and even several times lighter.", "The valence band comes within 0.02 eV of its top at the zone-boundary point k = (1, 0, 0) too.", "Holes, whose edge lies at the zone-boundary point k = (0.5, 0.5, 0): 220 mₑ in the ab plane and 27.2 along c, with a harmonic mean of 66. Their band comes within 0.02 eV of that edge at the zone-boundary point k = (1, 0, 0), where the gap counts as direct. Their density-of-states mass, that of one band with both spins which would hold as many carriers as all their valleys do, is 18.9 mₑ. At the edge's own wavevector, the next band of its spin lies 0.02 eV lower. Among the states within 0.1 eV of the edge, that vertical distance falls to zero. The other spin's edge lies about 5.13 eV lower.", "The gap of these bands, 0.60 eV, is well under HSE06's, 1.95, so their edges may be other states than the real ones, or have other shapes.", "The remaining notes are on the crystal's structure and ground state.", "The ground state's moments on plutonium are the spins alone, without the orbital moments that spin–orbit coupling brings. The real moments on plutonium, and their order, may be quite different, or they may vanish.", "The magnetic order is undecided, since the lowest states are too close to rank with confidence. The spins lie 7.2 Å or more apart and hardly couple, so they would be paramagnetic at all but the lowest temperatures."], "on_the_method": {"known_error": "We have no test on magnets or on bands as narrow as its holes', whose masses depend strongly on the functional, and whose real carriers often hop as small polarons."}}, "run_times": {"this_property": ["r²SCAN+rVV10 single point with band energies, 6 runs (15 atoms, 96 k-points, spin-polarised): from 50 s (bands at 1 k-point) to 3.1 min (bands at 320 k-points) on 16 vCPUs (Intel Xeon), summing to 12 min.", "BoltzTraP2, band interpolation and Boltzmann transport (15 atoms, 9 bands, 334 irreducible k-points): 4 s on 4 vCPUs (AMD EPYC).", "Together these used 3.1 vCPU-hours."]}}